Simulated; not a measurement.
{"formula": "Ca3MgBr6Cl2", "space_group": "C2/m", "property": "band gap", "method": {"name": "HSE06, without phonons or spin–orbit coupling, but for the values that name the coupling", "program": "dft"}, "values": {"band_gap_eV": 5.41, "gap_type": "direct", "valence_top_at": "Γ", "conduction_bottom_at": "Γ", "least_direct_gap_eV": 5.41, "band_gap_with_spin_orbit_eV": 5.33}, "structure": {"cell": {"a": 13.918, "b": 8.107, "c": 6.24, "beta": 93.31}, "sites": [["Ca", "2a", 0, 0, 0], ["Ca", "4f", 0.25, 0.25, 0.5], ["Mg", "2d", 0, 0.5, 0.5], ["Br", "4i", 0.3496, 0, 0.7446], ["Br", "8j", 0.0833, 0.2612, 0.7497], ["Cl", "4i", 0.1679, 0, 0.2554]], "relaxed_in": "r²SCAN+rVV10", "starting_structure": "a calculated one from the Alexandria database"}, "ground_state": {"method": "r²SCAN+rVV10", "program": "dft", "energy_above_hull_meV_per_atom": 27, "band_gap_eV": 4.76, "magnetic_order": "none"}, "notes_on_the_results": {"notes": ["The gap with spin–orbit coupling is HSE06's, less the 0.08 eV that the coupling takes from the gap in r²SCAN on this structure."], "on_the_method": {"known_error": "In our tests on ten ionic halides to which it gave 4 to 6 eV, HSE06 was 1.1 to 2.6 eV narrower than the measured band gap."}}, "run_times": {"this_property": ["HSE06 single point with band energies (12 atoms, 18 k-points, bands at 5 k-points): 12 s on 16 vCPUs (Intel Xeon).", "r²SCAN single point, 2 runs (12 atoms): 7 s (30 k-points) and 17 s (120 k-points) on 4 vCPUs (Intel Xeon).", "r²SCAN single point with band energies (12 atoms, 30 k-points, bands at 76 k-points): 11 s on 16 vCPUs (Intel Xeon).", "r²SCAN single point with band energies (12 atoms, 30 k-points, bands at 5 k-points): 9 s on 4 vCPUs (Intel Xeon).", "r²SCAN+SOC single point with band energies (12 atoms, 30 k-points, with a search for the band edges over many further k-points): 19 s on 16 vCPUs (Intel Xeon).", "Together these used 13 vCPU-minutes.", "Of these, the runs added for a study of the band edges with spin–orbit coupling (methods run: r²SCAN, r²SCAN+SOC) used 10 vCPU-minutes.", "A calculation may also rest on runs that weren't added for it."]}}